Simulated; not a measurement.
{"material": "amorphous SiO₂/largely crystalline HfO₂ with an oxide layer of 50% Ge and 50% Sr", "family": "dipole layers between amorphous silica and largely crystalline hafnia", "design": {"dopant": "Ge", "codopant": "Sr", "share": 50}, "added_cations_1e14_per_cm2": {"Ge": 3.63, "Sr": 3.63}, "method": "Learned potentials made this structure. NEP89 quenched the two films, and PET-MAD relaxed them, and then, with every mass set to 25 u, melted the middle of the stack at 5000 K, held it at 3200 K for 4.5 ps, cooled it to 1400 K in 9 ps and then to 100 K, and relaxed it. r²SCAN at 500 eV (PAW, Γ point, dipole correction) then relaxed it for up to 12 steps, towards 0.12 eV/Å. Atoms tagged 0 stayed where the potentials put them, and those tagged 2 moved as one body. The undoped stacks' and crystalline oxides' values were calculated beforehand in the DFT code, with the same PAW files. A threshold shift is the vacuum step of a blank, which is the same stack with a layer of HfO₂, less this stack's.", "check_against_measurements": "This method missed its check: for six elements, differences between mean shifts were 0.32 V off, where 0.25 was allowed and predicting no change gives 0.44. That supports a large change's direction, and not its size. The other quantities are unchecked. No measured shift was compared for Ge. Measured with Sr alone, in other stacks: the most negative of five caps of unknown dose (Kirsch et al., Applied Physics Letters, 2008), whose shifts were 0.25 to 0.6 V in size (Sivasubramani et al., VLSI Symposium 2007).", "limits": "There is no silicon channel, gate metal or fixed charge, and the layer was put at the interface by hand. The potentials have no explicit long-range electrostatics. PET-MAD's energies favour large dipoles more than r²SCAN's do, so it probably exaggerates differences between layers. The slab's free faces can set its gap. The melt's height is fixed by an assumed volume for each oxide, which the added thickness mostly repeats.", "note": "This is one small glass. Its step scatters from glass to glass by 0.6 to 1.2 V, depending on the layer, so only the mean of many is a prediction. A state's shares are as the DFT code divides it among the atoms, and another division would give other shares.", "zero_of_the_shifts": "The blank only adds HfO₂ to HfO₂, which should shift nothing, yet its vacuum step lies 0.26 ± 0.05 V from that of the stack with no layer, for an unknown cause. So the zero of these shifts is unsure by about that much, and those from the blank were mostly more negative than the measured ones.", "threshold_shift_of_all_cells_V": {"mean": -0.64, "standard_error": 0.074, "cells": 128, "mean_from_the_stack_with_no_layer": -0.375}, "r2SCAN": {"vacuum_step_hafnia_less_silica_eV": -1.264, "slab_gap_eV": 3.715, "highest_filled_state_shares": {"Si": 0.0, "O": 0.95, "Hf": 0.05, "Sr": 0.0, "Ge": 0.0}, "lowest_empty_state_shares": {"Si": 0.02, "O": 0.61, "Hf": 0.19, "Sr": 0.06, "Ge": 0.12}, "threshold_shift_V": -1.138, "largest_force_left_eV_per_angstrom": 0.085, "dopants": {"Ge": {"effective_coordination_number": 4.05, "oxygen_bond_angstrom": 1.761, "share_of_its_oxygens_on_Si": 0.44, "share_of_its_oxygens_on_Hf": 0.62}, "Sr": {"effective_coordination_number": 5.35, "oxygen_bond_angstrom": 2.535, "share_of_its_oxygens_on_Si": 0.52, "share_of_its_oxygens_on_Hf": 0.7}}, "Si_O_Si_bridges": 41, "oxygens_on_one_Si": 14, "O_O_bonds": 0}, "structure_from_the_learned_potentials": {"cell_angstrom": [10.5, 10.5, 29.0], "elements": "Si O O O O O Si Si Si O O Si O O O O Si O Si O O Si Si O O O Si O O Si O O Si Si O Si O Si O O Si Si Si O O O O O Si O O O O O O O O O Si O O O Si O Si O Si O O O Si O Hf Hf Hf O O O O O O O O O O O O Hf Hf Hf O O Hf Hf Hf O Hf Hf O Hf Hf O O O O O Hf O O O Hf Hf O Hf O O O Hf O Hf O O O O O O O O Hf O O O O O O Hf Hf Hf O Hf O O O O O O Sr O Ge Ge O O Sr O O O O Ge O Sr O O Sr Ge", "tags": "11100010111010010101100000010100011110001100100101010010101101101001010122221122211221111112112221212121112211112111221221111222221221212221112211111111111111111111", "positions_angstrom": [[9.9, 6.169, 10.882], [9.119, 5.218, 9.807], [4.865, 9.878, 10.117], [1.648, 9.165, 5.564], [3.771, 7.743, 5.187], [7.476, 1.032, 5.828], [2.767, 2.152, 12.007], [8.667, 5.42, 8.241], [7.659, 8.08, 10.808], [1.749, 0.923, 11.961], [7.035, 0.73, 10.392], [5.131, 8.196, 5.974], [9.315, 4.178, 14.539], [7.151, 5.95, 8.121], [3.136, 3.356, 7.13], [5.743, 0.547, 12.706], [9.757, 3.975, 6.218], [1.648, 4.264, 9.306], [4.71, 3.02, 7.102], [6.105, 4.081, 10.733], [3.842, 4.81, 10.411], [0.182, 9.459, 6.18], [2.316, 7.725, 5.883], [6.136, 0.165, 7.85], [9.752, 8.157, 5.843], [8.655, 4.036, 7.407], [6.038, 0.501, 6.29], [2.258, 9.788, 10.051], [9.465, 2.635, 5.413], [3.826, 5.82, 13.765], [4.958, 1.707, 6.164], [1.26, 6.576, 5.464], [10.224, 6.617, 6.028], [3.579, 9.03, 10.583], [0.719, 8.975, 12.044], [4.738, 3.463, 10.102], [8.273, 1.152, 12.941], [5.891, 5.716, 7.132], [1.317, 1.88, 8.431], [0.708, 3.971, 6.935], [6.278, 10.177, 9.377], [6.356, 5.256, 11.826], [0.189, 0.71, 8.59], [9.818, 6.382, 7.6], [0.676, 8.295, 17.265], [0.458, 9.828, 7.756], [9.933, 0.17, 5.465], [3.956, 2.265, 10.91], [9.016, 1.282, 6.181], [1.818, 3.493, 11.942], [6.062, 6.858, 5.958], [10.414, 0.336, 10.143], [9.345, 1.273, 7.802], [4.539, 5.926, 8.023], [3.652, 7.571, 9.864], [2.402, 7.455, 7.493], [9.191, 7.616, 10.685], [9.585, 5.311, 5.29], [1.08, 10.211, 11.098], [5.164, 5.627, 12.888], [4.741, 8.423, 7.544], [3.445, 2.114, 13.499], [8.647, 5.287, 13.586], [5.104, 2.772, 8.646], [7.255, 0.429, 12.0], [5.697, 9.625, 5.467], [1.774, 3.389, 8.0], [2.537, 5.81, 12.727], [5.662, 4.224, 6.532], [6.759, 6.765, 11.271], [3.788, 7.325, 8.3], [7.129, 8.765, 9.443], [4.389, 4.531, 23.374], [7.889, 9.784, 23.392], [6.139, 1.867, 22.277], [7.889, 0.752, 21.999], [2.218, 7.388, 19.927], [4.686, 10.163, 18.303], [6.14, 8.489, 23.761], [4.39, 3.278, 21.789], [7.892, 8.533, 21.806], [3.501, 7.611, 17.203], [9.372, 9.748, 19.255], [6.137, 5.678, 23.806], [6.136, 0.433, 23.813], [5.661, 2.32, 15.169], [4.243, 2.505, 17.824], [0.528, 8.577, 19.702], [2.904, 6.23, 18.456], [4.47, 9.152, 16.598], [6.285, 7.129, 20.28], [4.389, 0.751, 21.992], [7.391, 6.677, 16.219], [0.733, 3.653, 19.696], [4.388, 9.785, 23.389], [0.888, 0.752, 21.992], [0.889, 4.533, 23.379], [7.849, 6.172, 19.588], [4.391, 8.531, 21.805], [7.879, 2.947, 19.603], [7.887, 4.531, 23.377], [6.63, 4.485, 19.373], [2.639, 0.435, 23.81], [4.525, 10.204, 14.851], [7.505, 7.368, 18.096], [0.91, 6.638, 14.748], [2.64, 7.121, 22.286], [9.635, 3.239, 23.752], [9.378, 4.491, 19.458], [9.759, 2.042, 20.177], [4.897, 3.893, 16.355], [3.049, 0.892, 18.499], [9.642, 8.492, 23.762], [10.05, 0.902, 18.412], [9.626, 7.162, 20.164], [1.444, 9.282, 14.633], [7.889, 6.007, 21.994], [9.638, 1.87, 22.281], [2.575, 4.55, 19.75], [9.64, 7.122, 22.287], [2.641, 5.68, 23.807], [1.084, 2.349, 18.245], [3.7, 7.309, 14.355], [2.996, 2.017, 20.152], [10.285, 0.382, 16.422], [2.64, 3.24, 23.744], [0.884, 3.279, 21.795], [9.64, 0.434, 23.813], [2.639, 1.868, 22.275], [7.888, 3.279, 21.792], [1.4, 10.32, 19.096], [9.639, 5.68, 23.807], [0.89, 6.004, 21.993], [1.366, 5.563, 17.375], [0.889, 8.53, 21.805], [1.882, 7.934, 13.313], [0.889, 9.786, 23.388], [6.14, 7.122, 22.285], [6.138, 3.237, 23.746], [4.494, 3.523, 19.638], [6.087, 2.056, 20.124], [3.681, 4.688, 14.943], [4.39, 6.004, 21.988], [2.639, 8.492, 23.759], [4.451, 4.99, 18.056], [7.478, 4.557, 12.73], [1.165, 4.225, 14.253], [3.485, 8.73, 12.164], [2.158, 4.924, 10.872], [1.095, 9.754, 16.231], [8.321, 1.891, 17.942], [7.976, 6.62, 14.236], [8.232, 2.114, 15.124], [1.016, 6.271, 10.733], [6.54, 4.884, 16.204], [7.48, 9.23, 11.974], [6.148, 8.25, 15.905], [0.411, 6.701, 16.42], [9.771, 5.662, 12.429], [6.862, 9.423, 19.628], [2.63, 10.44, 16.707], [9.298, 6.238, 16.645], [5.686, 8.424, 13.462], [4.853, 1.207, 14.079]]}, "structure_after_r2SCAN": {"cell_angstrom": [10.5, 10.5, 29.0], "elements": "Si O O O O O Si Si Si O O Si O O O O Si O Si O O Si Si O O O Si O O Si O O Si Si O Si O Si O O Si Si Si O O O O O Si O O O O O O O O O Si O O O Si O Si O Si O O O Si O Hf Hf Hf O O O O O O O O O O O O Hf Hf Hf O O Hf Hf Hf O Hf Hf O Hf Hf O O O O O Hf O O O Hf Hf O Hf O O O Hf O Hf O O O O O O O O Hf O O O O O O Hf Hf Hf O Hf O O O O O O Sr O Ge Ge O O Sr O O O O Ge O Sr O O Sr Ge", "tags": "11100010111010010101100000010100011110001100100101010010101101101001010122221122211221111112112221212121112211112111221221111222221221212221112211111111111111111111", "positions_angstrom": [[10.003, 6.24, 10.797], [9.142, 5.262, 9.805], [4.99, 9.887, 10.134], [1.648, 9.165, 5.564], [3.771, 7.743, 5.187], [7.476, 1.032, 5.828], [2.825, 2.205, 12.001], [8.667, 5.42, 8.241], [7.796, 8.155, 10.731], [1.796, 0.988, 11.926], [7.156, 0.798, 10.319], [5.131, 8.196, 5.974], [9.44, 4.311, 14.455], [7.151, 5.95, 8.121], [3.136, 3.356, 7.13], [5.899, 0.66, 12.616], [9.757, 3.975, 6.218], [1.701, 4.231, 9.325], [4.71, 3.02, 7.102], [6.186, 4.13, 10.664], [3.908, 4.85, 10.391], [0.182, 9.459, 6.18], [2.316, 7.725, 5.883], [6.136, 0.165, 7.85], [9.752, 8.157, 5.843], [8.655, 4.036, 7.407], [6.038, 0.501, 6.29], [2.361, 9.863, 10.028], [9.465, 2.635, 5.413], [3.942, 5.9, 13.641], [4.958, 1.707, 6.164], [1.26, 6.576, 5.464], [10.224, 6.617, 6.028], [3.668, 9.083, 10.561], [0.844, 9.001, 12.027], [4.794, 3.504, 10.089], [8.435, 1.217, 12.869], [5.891, 5.716, 7.132], [1.317, 1.88, 8.431], [0.708, 3.971, 6.935], [6.375, 10.216, 9.362], [6.48, 5.328, 11.724], [0.189, 0.71, 8.59], [9.818, 6.382, 7.6], [0.805, 8.576, 17.222], [0.458, 9.828, 7.756], [9.933, 0.17, 5.465], [4.024, 2.316, 10.917], [9.016, 1.282, 6.181], [1.904, 3.563, 11.963], [6.062, 6.858, 5.958], [10.456, 0.315, 10.143], [9.345, 1.273, 7.802], [4.539, 5.926, 8.023], [3.689, 7.611, 9.862], [2.402, 7.455, 7.493], [9.325, 7.698, 10.585], [9.585, 5.311, 5.29], [1.166, 10.247, 11.075], [5.276, 5.695, 12.765], [4.741, 8.423, 7.544], [3.527, 2.13, 13.48], [8.772, 5.404, 13.492], [5.104, 2.772, 8.646], [7.411, 0.51, 11.922], [5.697, 9.625, 5.467], [1.774, 3.389, 8.0], [2.616, 5.907, 12.654], [5.662, 4.224, 6.532], [6.893, 6.839, 11.183], [3.788, 7.325, 8.3], [7.251, 8.826, 9.37], [4.631, 4.958, 23.212], [8.131, 10.21, 23.23], [6.381, 2.294, 22.115], [8.131, 1.178, 21.837], [2.519, 7.801, 19.835], [4.952, 10.351, 18.18], [6.382, 8.916, 23.599], [4.632, 3.705, 21.627], [8.135, 8.96, 21.644], [3.519, 7.855, 17.02], [9.648, 10.184, 19.191], [6.379, 6.105, 23.644], [6.378, 0.859, 23.651], [5.826, 2.466, 15.034], [4.514, 2.73, 17.675], [0.77, 8.967, 19.563], [3.168, 6.546, 18.444], [4.663, 9.306, 16.502], [6.512, 7.56, 20.108], [4.631, 1.178, 21.83], [7.594, 6.815, 16.11], [0.949, 4.14, 19.49], [4.63, 10.212, 23.227], [1.13, 1.179, 21.83], [1.131, 4.959, 23.217], [8.073, 6.553, 19.466], [4.633, 8.957, 21.643], [8.112, 3.343, 19.44], [8.129, 4.958, 23.215], [6.829, 4.867, 19.242], [2.881, 0.862, 23.648], [4.746, 10.31, 14.763], [7.791, 7.675, 17.912], [1.2, 6.741, 14.855], [2.882, 7.548, 22.124], [9.877, 3.666, 23.59], [9.549, 4.907, 19.31], [10.007, 2.492, 20.014], [5.083, 4.073, 16.211], [3.387, 1.132, 18.386], [9.884, 8.918, 23.6], [10.326, 1.318, 18.296], [9.864, 7.565, 20.001], [1.606, 9.442, 14.596], [8.132, 6.433, 21.832], [9.88, 2.296, 22.119], [2.866, 4.901, 19.713], [9.882, 7.549, 22.125], [2.883, 6.106, 23.645], [1.296, 2.806, 18.091], [3.875, 7.375, 14.255], [3.281, 2.328, 19.977], [10.538, 0.688, 16.325], [2.882, 3.666, 23.582], [1.126, 3.706, 21.633], [9.882, 0.861, 23.652], [2.881, 2.295, 22.113], [8.13, 3.706, 21.63], [1.648, 10.696, 18.924], [9.881, 6.106, 23.645], [1.132, 6.431, 21.831], [1.444, 5.872, 17.666], [1.131, 8.956, 21.643], [2.033, 8.041, 13.331], [1.131, 10.213, 23.226], [6.382, 7.548, 22.123], [6.38, 3.664, 23.584], [4.731, 3.838, 19.489], [6.337, 2.421, 19.965], [3.806, 4.766, 14.814], [4.632, 6.431, 21.826], [2.881, 8.918, 23.597], [4.622, 5.243, 17.862], [7.612, 4.657, 12.636], [1.283, 4.333, 14.263], [3.595, 8.832, 12.149], [2.224, 4.968, 10.848], [1.309, 10.012, 16.171], [8.559, 2.236, 17.801], [8.11, 6.755, 14.121], [8.406, 2.24, 15.043], [1.106, 6.313, 10.598], [6.751, 5.017, 16.09], [7.623, 9.308, 11.894], [6.271, 8.321, 15.801], [0.604, 6.914, 16.486], [9.913, 5.794, 12.367], [7.164, 9.827, 19.471], [2.865, 10.699, 16.599], [9.505, 6.362, 16.509], [5.836, 8.497, 13.367], [5.016, 1.322, 13.982]]}, "run_times": ["melt and quench of 2 cells with the learned potential PET-MAD, 64 runs (164 atoms): 3,518 to 6,139 s each on 4 vCPUs (AMD EPYC).", "r²SCAN relaxation, 128 runs (164 atoms): 112 to 991 s each on 16 vCPUs (AMD EPYC, Intel Xeon).", "HSE06 single point, 4 runs (164 atoms): 433 to 729 s each on 16 vCPUs (AMD EPYC, Intel Xeon)."]}